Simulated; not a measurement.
{"title": "Al in place of In, by its depth in H-covered InP(001)-2×2", "sort": "surface segregation", "process": "epitaxy on InP from the vapour, or its doping, pretreatment or contamination", "equation": "Al (deep) + In (shallow) → Al (shallow) + In (deep)", "surface": "H-covered InP(001)-2×2: rows of P dimers. One atom of each dimer bears H.", "series": [{"series": "surface segregation, as the dopant changes (its sublattice: cation sites; crystal: InP; face: (001)-2×2; cover: H)", "what_changes": "the dopant", "here": "Al"}, {"series": "surface segregation, as the crystal changes (dopant: Al; its sublattice: cation sites; face: (001)-2×2; cover: H)", "what_changes": "the crystal", "here": "InP"}], "method": {"slab": "The slab has 15 atomic layers, and was built at the bulk's r²SCAN+rVV10 lattice constants. Its lowest two layers are held, as is the underside's ending of H on three dangling bonds in four. The top's reconstruction and cover were chosen, and weren't tested against others. The dopant was relaxed from the lattice's sites. No other form, such as an interstitial, was searched for. For this record DFT relaxed all but the 28 held atoms of the slab's 136 (AlIn₅₅P₆₄H₁₆), in a periodic cell of 11.77 by 11.77 Å at 90° (1.39 nm²) that is 35 Å high.", "dft": "Plane-wave PAW DFT in our DFT code, with a cutoff of 510 eV (around which the plane waves fade out), a 2×2 mesh of k-points shifted from Γ by 0.5 and 0.5 of a step, Gaussian smearing of 0.02 eV and a dipole correction. Structures were converged on r²SCAN+rVV10's own forces, to 0.03 eV/Å unless a doubt says otherwise, by our optimiser, in which a learned potential only chooses the next point. Each energy is then a single point with a search for lower electronic states, magnetic ones included. The values in HSE06-D3(BJ), rev-vdW-DF2, RPBE and ωB97M-V are such single points on r²SCAN+rVV10's structures, and not those methods' own minima or saddles. RPBE has no dispersion term, so can put a state that dispersion binds, as it does a large adsorbed molecule, far too high.", "search": "Each slab was relaxed by DFT from the built lattice, with no search for rebuilt forms, so a lower form may exist."}, "known_errors": ["This sort of step missed our check against measurements. Against 6 measured segregation enthalpies on Si(001) and Ge(001), r²SCAN+rVV10 was off by 0.29 eV on average (53% of their mean size), and too low in 4. On the same structures the error was 0.30 eV (53%) in HSE06-D3(BJ), 0.26 eV (47%) in rev-vdW-DF2, 0.28 eV (51%) in RPBE. Of 9 differences over 0.3 eV between those cases, r²SCAN+rVV10 had the right sign in 8, and was off by 0.39 eV (72%) on average. The references are all one laboratory's, from growth that may not have reached equilibrium, and no compound was checked.", "On our structures, mostly of non-metals, VASP's single points repeated 133 of r²SCAN+rVV10's barriers to 0.008 eV on average (1% of their mean size), and 159 reaction energies to 0.012 eV (1%). A finer k-mesh moved such values by under 0.01 eV on average (under 1%), and by 0.17 eV at most.", "Segregation energies can depend more on the k-mesh than that average, where the dopant gives a carrier. A dopant can also give its carrier to the surface's own states, and its energy then needn't have levelled off by the deep reference's layer.", "Energies are electronic ones, extrapolated to no smearing, with no zero-point, thermal or entropy terms and no spin–orbit coupling. They hold for this slab and coverage, and the slab's size wasn't varied for this case."], "values": [{"quantity": "segregation energy to the second atomic layer", "definition": "The neutral slab's energy with the Al atom there, less that with it in the tenth atomic layer, so it's negative where the shallower site is favoured. There is one Al atom to 139 Å² of the face, so neither state is the dilute bulk's. Where a layer has several such sites, the lowest counts.", "eV": {"r²SCAN+rVV10": 0.12, "HSE06-D3(BJ)": 0.12, "rev-vdW-DF2": 0.13, "RPBE": 0.09, "ωB97M-V": 0.13}, "agreement": "The slab's 4 methods with dispersion agree on the sign, and span 0.01 eV, or 8% of r²SCAN+rVV10's value. RPBE, without dispersion, has the same sign as r²SCAN+rVV10."}, {"quantity": "segregation energy to the fourth atomic layer", "definition": "As for the value before, at this site.", "eV": {"r²SCAN+rVV10": -0.2, "HSE06-D3(BJ)": -0.21, "rev-vdW-DF2": -0.19, "RPBE": -0.21, "ωB97M-V": -0.2}, "agreement": "The slab's 4 methods with dispersion agree on the sign, and span 0.02 eV, or 10% of r²SCAN+rVV10's value. RPBE, without dispersion, has the same sign as r²SCAN+rVV10."}, {"quantity": "segregation energy to the sixth atomic layer", "definition": "As for the value before, at this site.", "eV": {"r²SCAN+rVV10": 0.0, "HSE06-D3(BJ)": 0.0, "rev-vdW-DF2": 0.0, "RPBE": 0.0, "ωB97M-V": 0.0}, "agreement": "The slab's 4 methods with dispersion span 0.00 eV."}, {"quantity": "segregation energy to the eighth atomic layer", "definition": "As for the value before, at this site.", "eV": {"r²SCAN+rVV10": -0.06, "HSE06-D3(BJ)": -0.06, "rev-vdW-DF2": -0.05, "RPBE": -0.05, "ωB97M-V": -0.06}, "agreement": "The slab's 4 methods with dispersion agree on the sign, and span 0.01 eV. RPBE, without dispersion, has the same sign as r²SCAN+rVV10."}], "states": {"about": "All of these are r²SCAN+rVV10's, unless a key names another method. An atom's number is its place in the cell, and a bonded neighbour is any atom within about 1.3 times the sum of the covalent radii, which at a saddle can be a mere contact. Bader's charges are left out where their basins were doubtful, and on a slab with covalent bonds between like atoms, where their signs can mislead. Löwdin's are on another scale, and are too positive by the electrons that their orbitals miss, as their mean shows. A slab's gap and edges are those of the whole thin slab at its k-points, surface states and underside included, so they aren't the material's own. Those points omit Γ, so they can overstate even the slab's gap, and serve only to compare states. The dipole is the whole cell's, and is positive where its positive end is on top.", "each": [{"state": "Al in the second atomic layer", "formula": "AlIn₅₅P₆₄H₁₆", "forms_relaxed_by_dft": 1, "bonded_neighbours_Å": {"Al12": "P19 2.35, P1 2.39, P4 2.47, P18 2.47"}, "loewdin_charges_e": {"Al12": 0.38, "mean of all atoms": 0.03}, "gap_eV": {"r²SCAN+rVV10": 1.6, "HSE06-D3(BJ)": 2.02}, "band_edges_from_the_vacuum_eV": {"r²SCAN+rVV10": {"highest_filled": -5.17, "lowest_empty": -3.57}, "HSE06-D3(BJ)": {"highest_filled": -5.41, "lowest_empty": -3.39}}, "dipole_e_Å": -0.21, "positions_Å": "P1 3.99 2.19 27.39; P4 6.63 5.08 27.08; Al12 5.65 3.13 25.93; P18 7.31 1.61 24.92; P19 4.52 4.41 24.31"}, {"state": "Al in the fourth atomic layer", "formula": "AlIn₅₅P₆₄H₁₆", "forms_relaxed_by_dft": 2, "bonded_neighbours_Å": {"Al30": "P19 2.35, P22 2.35, P36 2.38, P37 2.39"}, "loewdin_charges_e": {"Al30": 0.41, "mean of all atoms": 0.03}, "gap_eV": {"r²SCAN+rVV10": 1.54, "HSE06-D3(BJ)": 1.96}, "band_edges_from_the_vacuum_eV": {"r²SCAN+rVV10": {"highest_filled": -5.08, "lowest_empty": -3.54}, "HSE06-D3(BJ)": {"highest_filled": -5.32, "lowest_empty": -3.36}}, "dipole_e_Å": -0.19, "positions_Å": "P19 4.55 4.54 24.21; P22 7.32 7.32 24.21; Al30 5.94 5.92 22.92; P36 7.38 4.48 21.69; P37 4.48 7.38 21.71"}, {"state": "Al in the sixth atomic layer", "formula": "AlIn₅₅P₆₄H₁₆", "forms_relaxed_by_dft": 1, "bonded_neighbours_Å": {"Al44": "P50 2.38, P36 2.39, P33 2.39, P51 2.41"}, "loewdin_charges_e": {"Al44": 0.41, "mean of all atoms": 0.03}, "gap_eV": {"r²SCAN+rVV10": 1.52, "HSE06-D3(BJ)": 1.94}, "band_edges_from_the_vacuum_eV": {"r²SCAN+rVV10": {"highest_filled": -5.08, "lowest_empty": -3.56}, "HSE06-D3(BJ)": {"highest_filled": -5.32, "lowest_empty": -3.38}}, "dipole_e_Å": -0.2, "positions_Å": "P33 4.63 1.53 21.53; P36 7.40 4.30 21.51; Al44 5.97 2.94 20.14; P50 7.31 1.61 18.70; P51 4.55 4.38 18.83"}, {"state": "Al in the eighth atomic layer", "formula": "AlIn₅₅P₆₄H₁₆", "forms_relaxed_by_dft": 2, "bonded_neighbours_Å": {"Al60": "P52 2.38, P50 2.38, P68 2.39, P66 2.39"}, "loewdin_charges_e": {"Al60": 0.41, "mean of all atoms": 0.03}, "gap_eV": {"r²SCAN+rVV10": 1.52, "HSE06-D3(BJ)": 1.94}, "band_edges_from_the_vacuum_eV": {"r²SCAN+rVV10": {"highest_filled": -5.08, "lowest_empty": -3.56}, "HSE06-D3(BJ)": {"highest_filled": -5.32, "lowest_empty": -3.38}}, "dipole_e_Å": -0.2, "positions_Å": "P50 7.49 1.60 18.51; P52 10.26 4.38 18.52; Al60 8.88 2.99 17.16; P66 10.27 1.59 15.82; P68 7.48 4.39 15.82"}, {"state": "Al in the tenth atomic layer", "formula": "AlIn₅₅P₆₄H₁₆", "forms_relaxed_by_dft": 1, "bonded_neighbours_Å": {"Al76": "P83 2.39, P68 2.39, P65 2.40, P82 2.40"}, "loewdin_charges_e": {"Al76": 0.41, "mean of all atoms": 0.03}, "gap_eV": {"r²SCAN+rVV10": 1.51, "HSE06-D3(BJ)": 1.92}, "band_edges_from_the_vacuum_eV": {"r²SCAN+rVV10": {"highest_filled": -5.08, "lowest_empty": -3.57}, "HSE06-D3(BJ)": {"highest_filled": -5.32, "lowest_empty": -3.39}}, "dipole_e_Å": -0.2, "positions_Å": "P65 4.53 1.63 15.64; P68 7.30 4.39 15.63; Al76 5.93 2.99 14.26; P82 7.31 1.59 12.88; P83 4.56 4.39 12.88"}]}, "run_times": ["r²SCAN+rVV10 relaxation in our DFT code, with the learned potential PET-MAD choosing the steps, 7 runs (136 atoms): 112 to 775 s each on 16 vCPUs (AMD EPYC, Intel Xeon).", "r²SCAN+rVV10 single point in our DFT code, with a search for lower electronic states, 7 runs (136 atoms): 350 to 791 s each on 16 vCPUs (AMD EPYC, Intel Xeon).", "rev-vdW-DF2 single point in our DFT code, with a search for lower electronic states, 5 runs (136 atoms): 125 to 426 s each on 16 vCPUs (AMD EPYC, Intel Xeon).", "RPBE single point in our DFT code, with a search for lower electronic states, 5 runs (136 atoms): 119 to 400 s each on 16 vCPUs (AMD EPYC, Intel Xeon).", "HSE06-D3(BJ) single point in our DFT code, with a search for lower electronic states, 5 runs (136 atoms): 792 to 2,065 s each on 32 vCPUs (AMD EPYC, Intel Xeon).", "ωB97M-V single point in our DFT code, with a search for lower electronic states, 5 runs (136 atoms): 2,851 to 7,985 s each on 32 vCPUs (AMD EPYC, Intel Xeon)."]}